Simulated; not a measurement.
{"formula": "VS2", "space_group": "P6_3mc", "property": "band gap", "method": {"name": "HSE06, without phonons or spin–orbit coupling", "program": "dft", "known_error": "In our tests on 44 magnetic insulators of 3d metals, HSE06 missed the measured gap, mostly an edge of absorption, by 0.7 eV on average, and was usually too wide."}, "notes": ["The least direct gap is taken within one spin.", "HSE06's band edges were sought on its k-mesh, at points where the ground state's bands lie at or near their edges, and where its own levels pointed to a narrower gap. So a place that symmetry doesn't fix is usually taken from those bands, and is only rough.", "HSE06 can open a false gap in a magnetic chalcogenide, pnictide or intermetallic compound of V, Cr, Fe, Co or Ni that is really a metal, or make a real gap far too wide: in one of our tests three times the measured one.", "Coordinates of k are in the reciprocal axes of the conventional cell.", "The remaining notes are on the crystal's structure and ground state.", "r²SCAN+rVV10 can choose the wrong magnetic order, or give one to a crystal that really has none."], "caution": "The crystal's structure or ground state is in some doubt; see the notes after the results.", "structure": {"cell": {"a": 3.176, "c": 24.196}, "sites": [["V", "2b", "1/3", "2/3", 0], ["V", "2b", "1/3", "2/3", 0.2492], ["S", "2a", 0, 0, 0.061], ["S", "2a", 0, 0, 0.4387], ["S", "2b", "1/3", "2/3", 0.6881], ["S", "2b", "1/3", "2/3", 0.8104]], "relaxed_in": "r²SCAN+rVV10", "starting_structure": "a calculated one from the Open Quantum Materials Database"}, "values": {"band_gap_eV": 0.63, "gap_type": "between opposite spins", "valence_top_at": "Γ", "conduction_bottom_at": "near k = (0.33, 0.33, 0.08)", "least_direct_gap_eV": 0.88, "least_direct_gap_at": "near k = (0.33, 0.33, 0.08)"}, "ground_state": {"method": "r²SCAN+rVV10", "program": "dft", "energy_above_hull_meV_per_atom": 13, "band_gap_eV": 0.07, "magnetic_order": "ferrimagnetic", "kind_of_order_is_decided_in_this_method": false}, "notes_on_the_results": {"notes": ["The valence top is in the spin of the negative moments, and the conduction bottom in the other.", "The remaining notes are on the crystal's structure and ground state.", "The crystal's relaxation began in space group C222_1 with 12 atoms in the primitive cell, and didn't keep that symmetry, though it ended within 0.03 Å of some that it had lacked.", "The magnetic order is undecided, since the lowest states are too close to rank with confidence. Its opposed V moments are equal, as in an antiferromagnet, and it counts as ferrimagnetic only because no symmetry relates their sites.", "Calculated moments can open a gap as narrow as this crystal's in one that is really a metal, as r²SCAN's do in TaSe₂, though a real gap may also be wider."]}, "run_times": {"this_property": ["HSE06 single point with band energies, 3 runs (12 atoms, 49 k-points, spin-polarised): from 1.7 min to 2.0 min (both of those: bands at 16 k-points) on 16 vCPUs (AMD EPYC), summing to 5.4 min.", "PBEsol+U single point, 6 runs (12 atoms, 25 k-points, spin-polarised): 11 to 16 s each on 4 vCPUs (AMD EPYC), summing to 85 s.", "PBEsol+U search for the lowest filling of the orbitals (12 atoms, 25 k-points, spin-polarised, light settings): 37 s on 4 vCPUs (AMD EPYC).", "Together these used 94 vCPU-minutes."]}}